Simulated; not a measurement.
{"conductor": "NiSi (MnP type)", "space_group": "Pnma", "boundary": "(011) twin boundary", "disorientation_deg": 62, "guest": "B in place of Si", "series": ["The resistance that guests add to the (011) twin boundary of NiSi (MnP type)", "The resistance that B adds to conductors' grain boundaries"], "method": "Landauer transmission at zero bias between two semi-infinite perfect crystals, from plane-wave PAW DFT in our DFT code, in r²SCAN, PBEsol and LAK (the meta-GGA of Lebeda, Aschebrock and Kümmel), all on one structure. The junction's potential comes from a slab of 140 atoms, with about 15 Å or more of each crystal, k-points that span 38 Å or more, a Gaussian smearing of 0.1 eV and no search for lower electronic states. Each crystal's potential comes from a bulk run of its own. The plane waves fade out smoothly around 480 eV in r²SCAN, 360 eV in PBEsol and 570 eV in LAK. The conductance per area, G, is averaged over the electrons' energies at 300 K, with the atoms at rest, and is summed over 1,108 inequivalent k-points in r²SCAN, which the program refined. With G₁ and G₂ the perfect crystals' ballistic conductances, the specific resistance is 1/G − (1/G₁ + 1/G₂)/2, a formula that takes the arriving electrons' directions to be randomised. 1 fΩ m² is 10⁻¹⁵ Ω m². Those sizes and methods are of the cell with 3.01 guests per nm². The clean boundary has the same cutoffs, in its own repeat.", "structure_found_by": "The clean boundary is flat, ordered and at 0 K. 854 trials on interatomic potentials, ranked by the learned potential PET-MAD, proposed its forms, at the crystal's own composition. r²SCAN relaxed the best in a periodic bicrystal, whose boundaries are about 14 Å apart, and this is the lowest that ended soundly, or the simplest that ties with it. It was then set between two perfect crystals at r²SCAN's lattice, which were held at the offset of that bicrystal's grains, and r²SCAN relaxed the 20 Å between them again, in a slab with about 7 Å or more of each. At 1.51 guests per nm², a learned potential proposed the guest's sites, r²SCAN relaxed 2 of them, and the lowest sound one was taken. Each denser cell starts from that site in a smaller repeat, with no new search, so it needn't be the lowest form at its coverage, and whether it would form wasn't calculated. Every cell was relaxed as a bicrystal with guests at one of its two boundaries, whose grains could part and slide, and then between perfect crystals as the clean one was. The guests are an ordered array, and not a random one. The dilute guest had no moment over 0.1 μB, so no cell has spin.", "tests": "On 15 ordered grain boundaries in 11 conductors, 25 Å of each crystal in the slab changed the resistance by at most 0.5%. Relaxing a region about 10 Å thicker around each of those boundaries changed its resistance by at most 2%. As a second code, SIESTA with TBtrans repeated 200 of our smaller ordered boundaries in PBEsol, on the same structures and by the same formula. Of those, 95 had a guest, and 183 were drawn at random. It gave no result on 2 more. Our DFT code's whole resistance differed from SIESTA's by a median 1.3%, and by at most 20%. In seven null tests, in which the guest was the host's own atom in a shaken supercell, the resistance came within 1.5% of the clean boundary's, and our margin for a real change is twice that. Without the refined run, what the guests add in the main method moved by a median 0.2% of the clean boundary's resistance, and by at most 3%, in 51 cells of 19 cases. A null test at copper's coherent twin was then 3.6% off, so without that run the margin is 7% at a boundary that reflects under a tenth.", "lab_check": "We found no usable measurement of what a known amount of an impurity adds to a boundary's resistance. On elemental metals' clean boundaries this method missed its lab check, as in earlier studies, since real polycrystals resisted up to several times as much.", "the_dilute_site": {"about": "In r²SCAN, PBEsol and RPBE, on r²SCAN's structures, scaled to each method's lattice, at a fixed length and at 0 K. A negative energy favours the boundary over the guest's lowest such site in the bulk. In 20 tests, twice the area moved such an energy by about 0.04 eV on average (3 to 6% of the mean size), and by 0.2 eV at most. The lab check above isn't of these energies.", "sort": "in place of Si", "distance_from_the_boundary's_plane_A": 2.09, "segregation_energy_eV": {"r²SCAN": -0.19, "PBEsol": -0.2, "RPBE": -0.18}}, "by_coverage": [{"guests_per_nm2": 1.51, "guests'_spacing_along_their_rows_and_between_those_A": [8.3, 8.0], "doubts": ["Some of these results are doubtful; see the notes after them."], "results": {"r²SCAN": {"specific_resistance_fOhm_m2": 1.83, "conductance_per_fOhm_m2": 0.277, "perfect_crystal's_ballistic_conductance_per_fOhm_m2": 0.563, "percent_of_channels_reflected": 50.8, "program's_estimate_of_the_k_sum's_error_in_the_conductance_percent": 0.8}, "PBEsol": {"specific_resistance_fOhm_m2": 1.77, "conductance_per_fOhm_m2": 0.2835, "perfect_crystal's_ballistic_conductance_per_fOhm_m2": 0.57, "percent_of_channels_reflected": 50.2, "program's_estimate_of_the_k_sum's_error_in_the_conductance_percent": 0.7}, "LAK": {"specific_resistance_fOhm_m2": 1.89, "conductance_per_fOhm_m2": 0.2719, "perfect_crystal's_ballistic_conductance_per_fOhm_m2": 0.559, "percent_of_channels_reflected": 51.4, "program's_estimate_of_the_k_sum's_error_in_the_conductance_percent": 0.7}}, "clean_boundary's_specific_resistance_fOhm_m2": {"r²SCAN": 1.84, "PBEsol": 1.78, "LAK": 1.89}, "added_resistance_fOhm_m2": {"r²SCAN": 0.0, "PBEsol": -0.01, "LAK": 0.0}, "added_as_percent_of_the_clean": {"r²SCAN": 0, "PBEsol": 0, "LAK": 0}, "agreement": "The change is within our margin of 3% in every method.", "in_r²SCAN": {"guest's_neighbours_within_1.25_times_its_shortest_bonds_A": {"Ni": [2.06, 2.11, 2.12, 2.23, 2.26], "Si": [2.44, 2.48]}, "widening_over_the_clean_boundary_A": -0.1, "grains'_slide_from_the_start_A": 0.1, "largest_change_in_a_distance_under_3.5_A_from_the_start_A": 0.04, "guest's_Bader_charge_e": -0.18}, "notes_on_the_results": {"doubts": ["In r²SCAN and PBEsol and LAK this cell or the clean one lacks the second, refined self-consistent run, so their difference is less sure."]}}, {"guests_per_nm2": 3.01, "guests'_spacing_along_their_rows_and_between_those_A": [5.1, 6.5], "doubts": ["Some of these results are doubtful; see the notes after them."], "results": {"r²SCAN": {"specific_resistance_fOhm_m2": 1.9, "conductance_per_fOhm_m2": 0.2722, "perfect_crystal's_ballistic_conductance_per_fOhm_m2": 0.563, "percent_of_channels_reflected": 51.7, "program's_estimate_of_the_k_sum's_error_in_the_conductance_percent": 0.6}, "PBEsol": {"specific_resistance_fOhm_m2": 1.85, "conductance_per_fOhm_m2": 0.2777, "perfect_crystal's_ballistic_conductance_per_fOhm_m2": 0.57, "percent_of_channels_reflected": 51.3, "program's_estimate_of_the_k_sum's_error_in_the_conductance_percent": 0.6}, "LAK": {"specific_resistance_fOhm_m2": 1.94, "conductance_per_fOhm_m2": 0.2681, "perfect_crystal's_ballistic_conductance_per_fOhm_m2": 0.559, "percent_of_channels_reflected": 52.1, "program's_estimate_of_the_k_sum's_error_in_the_conductance_percent": 0.6}}, "clean_boundary's_specific_resistance_fOhm_m2": {"r²SCAN": 1.84, "PBEsol": 1.78, "LAK": 1.89}, "added_resistance_fOhm_m2": {"r²SCAN": 0.06, "PBEsol": 0.07, "LAK": 0.06}, "added_as_percent_of_the_clean": {"r²SCAN": 3, "PBEsol": 4, "LAK": 3}, "agreement": "The change is within our margin of 3% in some of the methods.", "in_r²SCAN": {"guest's_neighbours_within_1.25_times_its_shortest_bonds_A": {"Ni": [2.06, 2.1, 2.13, 2.24, 2.25], "Si": [2.41, 2.51]}, "widening_over_the_clean_boundary_A": -0.19, "grains'_slide_from_the_start_A": 0.3, "largest_change_in_a_distance_under_3.5_A_from_the_start_A": 0.2, "guest's_Bader_charge_e": -0.19}, "notes_on_the_results": {"doubts": ["In r²SCAN and PBEsol and LAK this cell or the clean one lacks the second, refined self-consistent run, so their difference is less sure."]}}], "the_boundary": {"about": "In r²SCAN, for the clean boundary in the periodic bicrystal. A bond joins unlike atoms within 2.94 Å. An atom is disturbed if its neighbours lie, as a root mean square, over a tenth of the shortest bond from their places in either grain.", "lattice_constants_A": [5.111, 3.345, 5.569], "energy_J_m2": 0.279, "excess_volume_A3_per_A2": 0.04, "repeat's_area_A2": 33.2, "the_boundary's_plane_is": "a glide plane", "disturbed_atoms_per_nm2": 12.0, "net_bonds_missing_per_nm2": 0.0, "shortest_distances_A": {"bicrystal": {"Ni–Ni": 2.6, "Ni–Si": 2.22, "Si–Si": 2.59}, "bulk": {"Ni–Ni": 2.64, "Ni–Si": 2.26, "Si–Si": 2.65}}}, "structure_at_3.01_guests_per_nm2": {"guest's_place_among_the_atoms_between_counted_from_0": 22, "repeat_in_the_plane_A": [[5.111, 0.0, 0.0], [0.0, 6.4961, 0.0]], "lower_crystal": {"fills_the_heights_below_A": 4.329, "vectors_A": [[5.111, 0.0, 0.0], [0.0, 6.4961, 0.0], [0.0, 1.7221, 2.8673]], "atoms_A": [["Ni", -1.234, -0.568, 5.588], ["Ni", 1.243, 2.681, 5.588], ["Ni", 3.798, 2.097, 5.938], ["Ni", 1.321, -1.151, 5.938], ["Si", -0.36, 2.323, 3.852], ["Si", 0.368, 0.797, 6.719], ["Si", 2.924, -0.794, 7.674], ["Si", 2.196, 0.732, 4.807]]}, "atoms_between_A": [["Si", 2.923, 3.965, 4.806], ["Si", 2.195, 0.719, 4.807], ["Ni", 3.875, 5.911, 5.591], ["Ni", 1.244, 2.664, 5.597], ["Ni", 3.798, 2.078, 5.937], ["Ni", 1.322, 5.328, 5.933], ["Si", 0.364, 0.776, 6.71], ["Si", 4.755, 4.026, 6.708], ["Si", 2.927, 5.655, 7.672], ["Si", 2.193, 2.402, 7.681], ["Ni", 1.249, 4.354, 8.45], ["Ni", 3.874, 1.104, 8.463], ["Ni", 1.318, 0.515, 8.779], ["Ni", 3.803, 3.762, 8.784], ["Si", 4.733, 5.708, 9.571], ["Si", 0.375, 2.467, 9.589], ["Si", 2.227, 4.088, 10.54], ["Si", 2.889, 0.872, 10.549], ["Ni", 1.238, 5.991, 11.22], ["Ni", 3.917, 2.809, 11.328], ["Ni", 3.878, 5.379, 11.705], ["Ni", 1.289, 2.322, 11.71], ["B", 0.356, 4.167, 12.208], ["Si", 4.837, 0.865, 12.343], ["Si", 2.072, 5.499, 13.26], ["Si", 2.916, 2.254, 13.345], ["Ni", 1.159, 3.553, 14.045], ["Ni", 3.754, 4.184, 14.203], ["Ni", 3.768, 0.261, 14.211], ["Ni", 1.22, 0.938, 14.274], ["Si", 0.328, 5.463, 15.13], ["Si", 4.664, 2.273, 15.164], ["Si", 2.188, 3.896, 16.068], ["Si", 2.786, 0.678, 16.172], ["Ni", 3.808, 5.238, 16.86], ["Ni", 1.147, 1.992, 16.895], ["Ni", 1.239, 5.777, 17.242], ["Ni", 3.715, 2.551, 17.264], ["Si", 0.274, 3.86, 18.023], ["Si", 4.688, 0.606, 18.028], ["Si", 2.849, 5.444, 18.964], ["Si", 2.116, 2.201, 18.985], ["Ni", 1.167, 0.25, 19.764], ["Ni", 3.798, 3.5, 19.767], ["Ni", 1.243, 4.083, 20.11], ["Ni", 3.72, 0.827, 20.116], ["Si", 4.674, 5.38, 20.889], ["Si", 0.287, 2.135, 20.889], ["Si", 2.114, 0.487, 21.849], ["Si", 2.846, 3.735, 21.848], ["Ni", 1.165, 5.035, 22.632], ["Ni", 3.797, 1.786, 22.633], ["Ni", 1.241, 2.374, 22.971], ["Ni", 3.721, 5.622, 22.97], ["Si", 4.671, 3.675, 23.756], ["Si", 0.291, 0.426, 23.756]], "upper_crystal": {"fills_the_heights_above_A": 24.235, "vectors_A": [[-5.111, 0.0, 0.0], [0.0, -6.4961, 0.0], [0.0, -1.7221, 2.8673]], "atoms_A": [["Ni", 6.275, 5.056, 22.626], ["Ni", 3.798, 1.808, 22.626], ["Ni", 1.243, 2.391, 22.976], ["Ni", 3.72, 5.639, 22.976], ["Si", 5.4, 2.165, 20.89], ["Si", 4.673, 3.691, 23.757], ["Si", 2.117, 5.282, 24.712], ["Si", 2.845, 3.756, 21.845]]}}, "run_times": ["r²SCAN relaxation between two leads, in our DFT code (96 atoms): 15 s on one H200.", "r²SCAN relaxation of a bicrystal and its third vector, in our DFT code, 4 runs (80 to 160 atoms): 22 to 125 s each on 32 vCPUs (AMD EPYC, AMD EPYC 9755).", "r²SCAN relaxation between two leads, in our DFT code, 2 runs (96 to 192 atoms): 210 to 1,007 s each on 32 vCPUs (AMD EPYC 9755, Intel Xeon).", "r²SCAN transmission in our DFT code, 3 runs (140 to 280 atoms): 1,315 to 10,457 s each on 32 vCPUs (AMD EPYC, AMD EPYC 9755).", "PBEsol transmission in our DFT code, 3 runs (140 to 280 atoms): 1,301 to 7,178 s each on 32 vCPUs (AMD EPYC, AMD EPYC 9755).", "LAK transmission in our DFT code, in which at least one calculation stopped for want of memory (280 atoms): 1,012 s on 32 vCPUs (AMD EPYC 9755).", "LAK transmission in our DFT code, 2 runs (140 to 280 atoms): 3,416 to 5,323 s each on 32 vCPUs (AMD EPYC, Intel Xeon).", "LAK transmission in our DFT code (140 atoms): 76 s on one H100."]}